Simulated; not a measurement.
{"formula": "CaLaAgFeO6", "space_group": "Pc", "property": "altermagnetism and spin splitting", "method": {"name": "r²SCAN+U (U = 2.5 eV on Fe)", "program": "dft", "known_error": "Its classing of a given order agreed with a second analysis for all 137 antiferromagnets in our tests, so it is as sure as the calculated order and structure."}, "notes": ["The remaining notes are on the crystal's structure and ground state.", "In our tests on oxides, the gap in r²SCAN with a U missed measured ones by 0.5 eV on average, and was about as often too wide as too narrow.", "r²SCAN+U can choose the wrong magnetic order, or give one to a crystal that really has none."], "values": {"is_altermagnet": false, "largest_spin_moment_within_a_sphere_μB": 3.15, "best_other_order_less_best_altermagnet_meV_per_magnetic_atom": -1.5}, "structure": {"cell": {"a": 5.464, "b": 6.32, "c": 9.295, "beta": 127.08}, "sites": [["Ag", "2a", 0, 0.2298, 0], ["Ca", "2a", 0.2656, 0.1642, 0.7504], ["La", "2a", 0.7301, 0.3484, 0.2519], ["Fe", "2a", 0.4927, 0.2127, 0.5092], ["O", "2a", 0.1526, 0.2025, 0.2601], ["O", "2a", 0.2756, 0.389, 0.5472], ["O", "2a", 0.37, 0.0582, 0.0564], ["O", "2a", 0.6566, 0.4113, 0.9512], ["O", "2a", 0.7353, 0.1038, 0.459], ["O", "2a", 0.8583, 0.276, 0.7453]], "relaxed_in": "r²SCAN+U (U = 2.5 eV on Fe)", "starting_structure": "a calculated one from the Materials Project"}, "ground_state": {"method": "r²SCAN+U", "program": "dft", "energy_above_hull_meV_per_atom": 81, "magnetic_order": "antiferromagnetic"}, "notes_on_the_results": {"notes": ["In the calculated order, spins are parallel out to 5.30 Å, and opposed in all of the Fe–Fe pairs at 5.37 Å and in all at 5.46 Å. The real crystal's pattern can be another.", "It isn't an altermagnet, since a translation takes one spin's atoms to the other's, which makes the two spins' bands the same at every k-point. Of the orders that were searched, the best altermagnet lies 1.5 meV per Fe higher. That compares the best order of each sort on the structure and k-points of the search's rougher runs, and so leaves out what each gains by relaxing."]}}